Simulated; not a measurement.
{"formula": "NiGaIO6", "space_group": "P-31c", "property": "band gap", "method": {"name": "HSE06, without phonons or spin–orbit coupling, but for the values that name the coupling", "program": "dft", "known_error": "In our tests on 44 magnetic insulators of 3d metals, HSE06 missed the measured gap, mostly an edge of absorption, by 0.7 eV on average, and was usually too wide."}, "notes": ["HSE06's band edges were sought on its k-mesh, at points where the ground state's bands lie at or near their edges, and where its own levels pointed to a narrower gap. So a place that symmetry doesn't fix is usually taken from those bands, and is only rough.", "Excitations within a partly filled d shell can absorb light far below this gap.", "That is with the moments along c, and is only an estimate, since a magnet's band edges may be other states in the two methods.", "Coordinates of k are in the reciprocal axes of the conventional cell.", "The remaining notes are on the crystal's structure and ground state.", "r²SCAN can choose the wrong magnetic order, or give one to a crystal that really has none."], "structure": {"cell": {"a": 5.005, "c": 8.828}, "sites": [["Ni", "2b", 0, 0, 0], ["Ga", "2c", "1/3", "2/3", 0.25], ["I", "2d", "2/3", "1/3", 0.25], ["O", "12i", 0.0128, 0.3588, 0.6319]], "relaxed_in": "r²SCAN", "starting_structure": "a calculated one from the Alexandria database"}, "values": {"band_gap_eV": 3.61, "gap_type": "indirect", "valence_top_at": "near k = (0.62, −0.29, 0.2)", "conduction_bottom_at": "Γ", "least_direct_gap_eV": 4.02, "least_direct_gap_at": "Γ", "band_gap_with_spin_orbit_eV": 3.61}, "ground_state": {"method": "r²SCAN", "program": "dft", "energy_above_hull_meV_per_atom": 30, "band_gap_eV": 2.07, "band_gap_with_spin_orbit_eV": 2.07, "magnetic_order": "antiferromagnetic"}, "notes_on_the_results": {"notes": ["Spin–orbit coupling doesn't change the gap in r²SCAN on this structure, and so is taken not to change HSE06's."]}, "run_times": {"this_property": ["HSE06 single point with band energies (18 atoms, 48 k-points, bands at 4 k-points, spin-polarised): 52 s on 16 vCPUs (Intel Xeon)."]}}